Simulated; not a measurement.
{"formula": "MgZnO2", "space_group": "Pna2_1", "property": "band gap's change with temperature", "method": {"name": "the non-adiabatic theory of Allen, Heine and Cardona, with r²SCAN's electrons and harmonic phonons from displaced atoms in a supercell, and a learned potential's thermal expansion", "program": "VASP 6.6.1, with our DFT code for the Born charges, the electronic permittivity and the expansion's effect on the gap; UPET 0.3.1 for the learned potentials; phonopy 4.13.0 to test the phonons; and our own scripts for the force constants, the longest polar waves, Fröhlich's estimate and the expansion", "known_error": "In our tests on tetrahedral group IV, III–V and II–VI semiconductors, 12 slopes near 300 K were typically 12% off measurement, mostly too gentle, and 15 zero-point shifts 40% off (most against the values in Miglio et al., arXiv:2011.12765), mostly too large in size, but other crystals may err far more: in LiH the method missed nearly all of the gap's measured fall from 0 to 300 K."}, "notes": ["Each shift, and each change of the cell, is from the static crystal, whose atoms are at rest. A band edge's shift is positive upward in energy. The edges' wave vectors are the ground state's, and a real or warm crystal may order its valleys otherwise. Excitons, spin–orbit coupling and the phonons' anharmonicity are left out.", "The thermal expansion is by the quasi-harmonic approximation to first order, in the learned potential PET-OMAD, on a structure that the potential relaxed and DFT didn't. Its strains are put on the cell that is given, and DFT gives their effect on the gap.", "Such potentials' expansions are typically 10 to 20% off measurement, and sometimes far more, and they often err on which axis expands more.", "The phonons were calculated in one supercell, of 64 atoms and with one wave vector for its electrons, and interpolated to a mesh of 14×12×14, with a correction for longer polar waves.", "A broadening of the levels by 20 meV leaves the polar phonons' part of the slope unsure by about 20%, and usually too steep.", "The interpolation has the atoms' dipoles but not their quadrupoles, which overstates the piezoelectric coupling to sound, and can steepen the gap's fall by a few hundredths of a meV/K.", "Fröhlich's binding, αħω, is what the field of the polar phonons alone would give a carrier at its band edge, and is only for comparison. Its mass is the square of the mean of √m over directions and over the edge's bands, a polar phonon's energy from the edge.", "The gap at 300 K is the ground state's gap plus the shift, so it has that gap's error.", "The remaining notes are on the crystal's structure and ground state.", "The gap in r²SCAN is typically 20 to 30% too narrow, by our tests."], "structure": {"cell": {"a": 5.644, "b": 6.494, "c": 5.154}, "sites": [["Mg", "4a", 0.0863, 0.1249, 0], ["Zn", "4a", 0.0825, 0.6251, -0.0002], ["O", "4a", 0.083, 0.1232, 0.6164], ["O", "4a", 0.0825, 0.6267, 0.6142]], "relaxed_in": "r²SCAN", "starting_structure": "a calculated one from the Alexandria database"}, "values": {"slope_at_300_K_meV_per_K": -0.61, "zero_point_shift_meV": -400, "shift_at_300_K_meV": -499, "change_from_0_to_300_K_meV": -99, "band_gap_at_300_K_in_r²SCAN_eV": 2.22, "by_vibrations_at_a_fixed_lattice": {"slope_at_300_K_meV_per_K": -0.53, "zero_point_shift_meV": -364, "shift_at_300_K_meV": -451}, "by_thermal_expansion": {"slope_at_300_K_meV_per_K": -0.09, "zero_point_shift_meV": -36, "shift_at_300_K_meV": -48}, "valence_edge_at_a_fixed_lattice": {"at": "Γ", "slope_at_300_K_meV_per_K": 0.32, "zero_point_shift_meV": 240, "shift_at_300_K_meV": 293}, "conduction_edge_at_a_fixed_lattice": {"at": "Γ", "slope_at_300_K_meV_per_K": -0.21, "zero_point_shift_meV": -124, "shift_at_300_K_meV": -158}, "frohlich_coupling": {"hole": 3.4, "electron": 1.1}, "frohlich_binding_meV": {"hole": 266, "electron": 87}, "frohlich_mass_m_e": {"hole": 2.9, "electron": 0.32}, "mean_electronic_permittivity": 3.4, "mean_static_permittivity": 6.9, "mean_polar_phonon_meV": 77, "mean_phonon_meV": 45, "rms_displacement_along_one_axis_pm": {"O": {"0 K": 5.4, "300 K": 7.8}, "Mg": {"0 K": 5.0, "300 K": 7.8}, "Zn": {"0 K": 4.2, "300 K": 8.0}}, "volume_change_in_a_learned_potential_percent": {"0 K": 0.94, "300 K": 1.2}, "axes_change_at_300_K_in_a_learned_potential_percent": {"a": 0.58, "b": 0.59, "c": 0.02}}, "measured": ["Measured on MgZnO2 (alloy, P63mc): band gap 4.5 eV (film).", "Measured on Mg0.5Zn0.5O (alloy): band gap 4.5 eV (film)."], "ground_state": {"method": "r²SCAN", "program": "our DFT code", "energy_above_hull_meV_per_atom": 52, "band_gap_eV": 2.72, "magnetic_order": "none"}, "notes_on_the_results": {"notes": ["A second learned potential, PET-MAD, gives its own expansion, likewise of a structure that it relaxed, which moves the gap by −31 meV at 0 K and −36 meV at 300 K, with a slope of −0.053 meV/K.", "Halving that mesh moves the shifts at 0 and 300 K by 21 and 12 meV, and the slope by 0.04 meV/K.", "In VASP's runs for the vibrations, the gap between the wave vectors of the ground state's edges is 2.71 eV before any shift."]}, "run_times": {"this_property": ["Our DFT code, r²SCAN single point, 8 runs (16 atoms): from 15 s (96 k-points) to 24 s (200 k-points) on 4 vCPUs (AMD EPYC), summing to 2.8 min.", "Our DFT code, r²SCAN DFPT permittivity and Born charges with their ground state (16 atoms, 96 k-points, further k-points of its own for the field's response): 23 s on 16 vCPUs (AMD EPYC).", "The learned potential PET-OMAD, relaxation, and quasi-harmonic phonons in supercells (16-atom unit cell): 3.5 min on 4 vCPUs (AMD EPYC).", "Our DFT code, r²SCAN single point with band energies, 7 runs (16 atoms, 48 k-points, bands at 42 k-points): 15 to 17 s each on 4 vCPUs (AMD EPYC), summing to 1.9 min.", "The learned potential PET-MAD, relaxation, and quasi-harmonic phonons in supercells (16-atom unit cell): 5.0 min on 4 vCPUs (AMD EPYC)."]}}